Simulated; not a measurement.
{"formula": "BaIrSi2", "space_group": "C222_1", "property": "electric field gradients and quadrupole couplings", "method": {"name": "r²SCAN", "program": "dft", "known_error": "These runs use's own PAW data, which differ from the ground state's."}, "notes": ["The gradients are for atoms at rest. Vzz is the tensor's principal value of largest size. A coupling is the size of eQVzz/h, for the isotope's tabulated quadrupole moment Q (Stone, IAEA, INDC(NDS)-0833, 2021). A site's number counts its element's sites in the structure's order.", "Spin–orbit coupling is left out, which can move the gradients at and beside Ir. In our tests it moved some heavy elements' by next to nothing, and Bi's in Bi₂Se₃ by over half."], "caution": "Some of these results are doubtful; see the notes after them.", "values": {"sites": {"Ba1": {"Vzz_1e21_V_per_m2": -5.56, "asymmetry": 0.29, "isotope": "137Ba", "quadrupole_coupling_size_MHz": 31.7, "highest_NQR_line_MHz": 16.1}, "Ba2": {"Vzz_1e21_V_per_m2": -18.2, "asymmetry": 0.34, "isotope": "137Ba", "quadrupole_coupling_size_MHz": 104, "highest_NQR_line_MHz": 52.8}, "Ba3": {"Vzz_1e21_V_per_m2": -18.1, "asymmetry": 0.75, "isotope": "137Ba", "quadrupole_coupling_size_MHz": 103, "highest_NQR_line_MHz": 56.3}, "Ir1": {"Vzz_1e21_V_per_m2": -12.9, "asymmetry": 0.32, "Vzz_axis": "along b", "isotope": "191Ir", "quadrupole_coupling_size_MHz": 255, "highest_NQR_line_MHz": 129}, "Ir2": {"Vzz_1e21_V_per_m2": 4.91, "asymmetry": 0.83, "Vzz_axis": "at 16° to its shortest bond (to Si)", "isotope": "191Ir", "quadrupole_coupling_size_MHz": 96.9, "highest_NQR_line_MHz": 53.7}, "Si1": {"Vzz_1e21_V_per_m2": -3.98, "asymmetry": 0.67}, "Si2": {"Vzz_1e21_V_per_m2": -3.37, "asymmetry": 0.25}, "Si3": {"Vzz_1e21_V_per_m2": 4.68, "asymmetry": 0.99}}}, "structure": {"cell": {"a": 8.055, "b": 15.04, "c": 8.077}, "sites": [["Ba", "4a", 0.2403, 0, 0], ["Ba", "4b", 0, 0.6302, 0.25], ["Ba", "4b", 0, 0.8594, 0.25], ["Ir", "4a", 0.7631, 0, 0], ["Ir", "8c", 0.1236, 0.2802, 0.375], ["Si", "8c", 0.1029, 0.1161, 0.3591], ["Si", "8c", 0.1034, 0.3977, 0.1481], ["Si", "8c", 0.1651, 0.2291, 0.0871]], "relaxed_in": "r²SCAN", "starting_structure": "a calculated one from the Open Quantum Materials Database"}, "ground_state": {"method": "r²SCAN", "program": "dft", "energy_above_hull_meV_per_atom": 26, "magnetic_order": "none"}, "notes_on_the_results": {"notes": ["By Löwdin's projections in the DFT code, Ir1's d orbitals hold 8.13 electrons, and dxy + dx²−y² − (dxz + dyz)/2 − dz² is +0.12, with z along the axis of Vzz; Ir2's d orbitals hold 8.08 electrons, and dxy + dx²−y² − (dxz + dyz)/2 − dz² is +0.04, with z along the axis of Vzz. These counts move charge from anions to cations, so they compare only between sites with like neighbours, and to about 0.03 electron. A positive imbalance makes Vzz more positive, but uneven p orbitals, which aren't counted, often outweigh it.", "The gradient at Ir1 and Ir2 is less sure than the known error says.", "At Ba1, Ba2, Ba3, Si1, Si2 and Si3, a coarser mesh of k-points may change the gradient by up to a quarter, or by 0.04 × 10²¹ V/m² where it is small.", "Where the asymmetry is near 1, Vzz's sign and axis say little.", "The remaining notes are on the crystal's structure and ground state.", "The ground state's Fermi level lies about 0.3 eV below a gap of about 0.4 eV, with 2 holes between them for every 24 atoms."]}, "run_times": {"this_property": ["r²SCAN single point with electric field gradients (24 atoms, 448 k-points): 5.9 min on 4 vCPUs (Intel Xeon).", "r²SCAN single point with electric field gradients on a coarser k-mesh as a check (24 atoms, 200 k-points): 3.1 min on 4 vCPUs (Intel Xeon).", "r²SCAN single point (24 atoms, 200 k-points): 37 s on 16 vCPUs (AMD EPYC).", "Together these used 46 vCPU-minutes."]}}